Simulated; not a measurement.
{"formula": "Fe3Si", "space_group": "Fm-3m", "property": "the elastic constants, and the bulk, shear and Young's moduli", "method": {"name": "small strains, starting from the crystal as relaxed in OFR2", "program": "VASP 6.6.1", "run_in": "OFR2", "as_run": ["VASP strained the relaxed crystal, in OFR2."], "in_general": "The cell is strained slightly along each independent direction, its atoms are relaxed, and the elastic constants are read from the stresses, in the ground state's own method and magnetic order. The moduli are Hill's means for a dense polycrystal at 0 K. They say how a perfect crystal gives at first, and nothing of when it yields or breaks. Our DFT code, VASP or ABINIT gives the forces and stresses, and our own scripts fit the constants to them. Outside our DFT code they also relax the atoms, and they correct VASP's stress for its cutoff."}, "notes": ["VASP strained the relaxed crystal, in OFR2."], "caution": "Some of these results are doubtful; see the notes after them.", "structure": {"cell": {"a": 5.541}, "sites": [["Fe", "4a", 0, 0, 0], ["Fe", "8c", 0.25, 0.25, 0.25], ["Si", "4b", 0.5, 0.5, 0.5]], "relaxed_in": "OFR2", "starting_structure": "a measured one from the Crystallography Open Database"}, "values": {"bulk_modulus_in_GPa": null, "shear_modulus_in_GPa": null, "Young's_modulus_in_GPa": null}, "notes_on_the_results": {"notes": ["Stiffness: no reliable result. A strained cell lies 2.9 meV per atom lower than it would if its stress were linear in the strain, so the stresses give no reliable elastic constants. That can happen where a strain lets an open shell's orbitals or spins settle into another state, or where the crystal is near an instability.", "A linear fit to the stresses all the same gives, in GPa, C₁₁ = 321, C₁₂ = 203, C₄₄ = 166 (atoms relaxed under strains of about 2%). Hill's mean of those gives a bulk modulus of 242 GPa and a shear modulus of 110 GPa. These numbers may be far off, and don't count as results."]}, "run_times": {"this_calculation": ["The learned potential PET-OMat, finite-difference Hessian to precondition DFT's relaxation, 3 runs (4 atoms): 1 to 8 s each on 4 vCPUs (AMD EPYC), summing to 17 s.", "VASP, OFR2 relaxation in a fixed cell for the elastic constants, 2 runs (4 atoms, 19×19×19 k-mesh, spin-polarised): 17 min (2 steps) and 25 min (3 steps) on 32 vCPUs (AMD EPYC).", "VASP, OFR2 relaxation in a fixed cell for the elastic constants (4 atoms, 19×19×19 k-mesh, spin-polarised, 1 step): 3.8 min on 16 vCPUs (AMD EPYC).", "Together these used 23 vCPU-hours."]}}